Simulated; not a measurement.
{"title": "A matched pair for the selective deposition of Ru: RuO₄, with C₆H₆ as the inhibitor, on Ru(0001) and on SiO₂", "precursor": "RuO₄ [ruthenium tetroxide]", "inhibitor": "C₆H₆ [benzene]", "series": ["Selective deposition: RuO₄ [ruthenium tetroxide], after each inhibitor, on two surfaces. The first is bare Ru(0001), and the second is amorphous SiO₂ with 4.1 OH per nm²"], "method": "Plane-wave PAW DFT, on periodic slabs. Learned potentials quenched any glass and proposed the poses and paths, and r²SCAN+rVV10 refined the lowest, so it gives the structures, bond lengths and charges. The other functionals' energies are single points on those structures, with hybrids only where the slab has a gap. A lower pose or path may exist, and only a few sorts of first reaction were searched. On a layer those were up to three sorts at what is left of the surface, and one attack on the inhibitor.", "known_errors": "Such calculations failed our test of whether they predict a measured selectivity. A kinetic rule, which we fixed beforehand, turned their energies into a call of growth on one surface, on the other, or with no selectivity. It was right for 22 of 50 published cases (44%), where always saying “no selectivity” is right for 25. Of the 25 selective cases it got 6 and had 3 backwards, and it called 9 of the other 25 selective. Where all the functionals agreed it was right for 19 of 38. On 24 further cases it got 11, as does that same guess. This tests the slabs, the energies and that rule together, and says nothing of any one energy's accuracy. The simpler comparisons of rates that are given here weren't tested themselves, and neither they nor the methods' agreement should be read as a forecast of whether or where a film grows. Each surface is one small, ideal patch, which is taken to stay as it is. A rate is that of the most reactive site that was found, however scarce, so a face with few such sites can seem as reactive as one with many. Steps, grain boundaries, dirt, later reactions, the precursor's decomposition in the gas and the growth of nuclei are left out, so a ratio of first steps' rates isn't a film's selectivity. This method's transition states missed our check against measurements: r²SCAN+rVV10 put 18 of 19, mostly of small molecules on silicon and metals, lower against the gas than experiments do, and was off by 0.38 eV on average (76% of their mean size, or 3.7 decades in a rate at 250 °C), and rev-vdW-DF2 by 0.30 eV (59%). A second check judged r²SCAN+rVV10's mean errors by pass marks that we fixed beforehand. Its measurements are mostly of small molecules, and its desorptions mostly of weakly bound ones, near 200 K. The 55 free-energy barriers to desorption from metals were 22% off, mostly too high, which passes, but is no better than guessing one value for all (rev-vdW-DF2 was 30% off, mostly too low, and misses). Without Au and Ag r²SCAN+rVV10's error is 32%, which would miss. The 31 on bare oxides and graphite were 18% off, which passes (rev-vdW-DF2 was 29% off, and misses). The 20 prefactors of desorption were 1.5 decades off, mostly too high, which only just passes, but is no better than guessing one value for all. The 16 free-energy barriers to a first reaction on metals were 26% off, mostly too low, which misses (rev-vdW-DF2 was 26% off, mostly too low, and misses). The 14 free-energy barriers to a layer's decomposition on metals were 51% off, mostly too high, which misses, and is no better than guessing one value for all (rev-vdW-DF2 was 50% off, and misses). The worst was four times too high, in a perfect layer that left its fragments no free site, and 3 more layers gave no value. The 10 chances that a precursor reacts at a collision were 4.2 decades off, too high in 8, which misses, and is no better than guessing one value for all (rev-vdW-DF2 was 4.0 decades off, too high in 8, and misses). About half of those references are our estimates from the dose that saturates a face, whereas the calculation is for its best site. The 12 chances that H₂ or CH₄ reacts at a collision with a metal were 1.6 decades off, too high in 12, which passes (rev-vdW-DF2 was 1.0 decades off, too high in 10, and passes). The 43 full layers' densities were 27% off, which misses. On metals the outcome was right for 42 of 43 molecules that react on heating, and 18 of 27 that leave whole, which misses. Another 5 of its slowest cases hadn't ended. No rate was checked for a precursor of Mo, Ru or Hf, on a native oxide, or for any precursor on a layer. The SiO₂ slab isn't in its lowest form. The values here count from the slab as it was prepared, unless they say otherwise.", "definitions": "Energies are electronic ones, in eV, with no zero-point term. A binding energy, a top and a reaction energy count from the surface and the molecule apart, and are negative where they lie lower. A reaction's top is its highest saddle, or what stands in for one, and its products may lie higher still. Its barrier is that top above the whole molecule's bound state, as it's given. No barrier was searched between that state and the gas or a path's start, so the desorption barrier is taken as the binding's size. A reaction's values are those of the site where its path was followed, and its product may lie lower at another. A table of the fastest reaction's rates takes each method's own fastest at each temperature. But on a layer each reaction's way in from the gas was followed too, and gives the top where it's the harder step. A star marks what is bound to the surface, and ·H a molecule or ligand that has taken up a hydrogen.", "rates": {"about": "Rates are by transition-state theory, from each named method's energies on r²SCAN+rVV10's structures, with a value for each temperature. The spread is the range of the methods' logarithms. rev-vdW-DF2 and optB88-vdW are close kin, so their agreement shows little. Gases are ideal, with their translation, rigid rotation, symmetry number and spin. Calculated vibrations are r²SCAN+rVV10's harmonic ones, of the whole molecule and of the surface's light atoms that it engages. A small imaginary one counts as real, and any under 50 cm⁻¹ is raised to that. Vibrations from the clean face are r²SCAN+rVV10's harmonic ones for the same sort of state without the inhibitor, so they leave out any entropy that crowding takes. Estimated vibrations come from a rule of ours, which turns a gas's rigid motions into soft vibrations and is fitted to calculated ones, so their prefactors are only typical ones. On 919 calculated states, most of them outside that fit, it misses the free energy's thermal part by 12% on average (about 13-fold in a rate at 280 °C), and by far more with bulky ligands, so it's shifted to match a like calculated state where there is one. Every site is taken to cover 0.2 nm², to match the calculated one, to ignore its neighbours and to trap each molecule that strikes it while it's empty. Desorption follows from that by detailed balance. “At once” marks a constant over kT/h, about 10¹³ s⁻¹, where this theory fails and no spread is given. A reaction's rate is how fast an unreacted site is converted for good, if that were its only reaction. A product can fall back until its by-product leaves, or until a further step uses it up, which is assumed to take a second. Only the time that a site spends unreacted is counted, so a rate can exceed that step's. A reaction with no barrier, whose product lies below the bound molecule, is taken straight from the gas, with no wait as that molecule, so its rate is an upper limit. An H atom that splits off an arriving molecule on a metal is assumed not to return. The rate includes the wait for a molecule, so it can't exceed the collisions, and methods that all reach that limit may still differ on the barrier. Tunnelling, other conformers and a weakly bound molecule's free gliding are left out, so the spread isn't the whole error. These are single steps on an ideal face, and not rates of growth.", "celsius": [150, 250, 350], "pressures_Pa": {"precursor": 10, "inhibitor": 100}}, "surfaces": {"Ru(0001)": {"is": "bare Ru(0001)", "work_function_eV": {"r²SCAN+rVV10": 5.15}}, "SiO₂": {"is": "amorphous SiO₂ with 4.1 OH per nm²", "note": "This is one patch of 1.5 nm² of one glass, whose sites differ from each other and from other patches'. It has strained small rings, and hollows about 5 Å deep.", "slab's_band_edges_from_the_vacuum_eV": {"r²SCAN+rVV10": {"highest_filled": -8.15, "lowest_empty": -1.93}, "HSE06-D3(BJ)": {"highest_filled": -9.09, "lowest_empty": -1.75}}}}, "precursor_on_the_clean_surfaces": {"Ru(0001)": {"cell": "1.01 nm², 64 atoms before the gas, 3×3 k-points and 540 eV", "doubts": ["Some of these results are doubtful; see the notes after them."], "whole_molecule": {"held_by": "9 bonds between its O and the face's Ru and 1 bond between its Ru and the face's Ru", "shortest_distances_Å": {"its O to the face's Ru": 2.13, "its Ru to the face's Ru": 2.78}, "its_most_stretched_bond": "Ru–O, by 17%", "bader_charge_of_the_bound_molecule_e": -1.9, "binding_energy_eV": {"r²SCAN+rVV10": -4.76, "rev-vdW-DF2": -4.09, "optB88-vdW": -4.15, "spread": "0.67 eV (14%)"}, "vibrations": "calculated", "desorption": {"log10_prefactor_per_second_at_250_C": 16.8, "log10_rate_constant_per_second": {"r²SCAN+rVV10": [-39.2, -28.5, -21.2], "rev-vdW-DF2": [-31.1, -21.9, -15.7], "optB88-vdW": [-31.9, -22.5, -16.2], "spread": [8.1, 6.6, 5.5]}}}, "fastest_reaction_by_r²SCAN+rVV10_at_250_C": {"equation": "RuO₄ → RuO₃* + O*", "doubts": ["Some of these results are doubtful; see the notes after them."], "sort": "scission of its Ru–O bond", "lengths_at_its_top_Å": {"Ru–O, parting": 2.31}, "bader_charge_of_the_gas's_atoms_at_its_end_e": -2.4, "barrier_eV": "Its top lies below the bound state that is given.", "top_eV": {"r²SCAN+rVV10": -5.26, "rev-vdW-DF2": -4.54, "optB88-vdW": -4.56, "spread": "0.72 eV (14%)"}, "reaction_energy_eV": {"r²SCAN+rVV10": -5.64, "rev-vdW-DF2": -4.83, "optB88-vdW": -4.86, "spread": "0.81 eV (14%)"}, "vibrations": "calculated", "notes_on_the_results": {"doubts": ["One of its bonds parts where no saddle was located, so its saddle is that of another stage.", "Its reaction energy is that of a lower form of the product, to which no way was calculated."]}}, "log10_rate_of_the_fastest_reaction_per_site_per_second": {"r²SCAN+rVV10": [4.3, 4.3, 4.2], "rev-vdW-DF2": [4.3, 4.3, 4.2], "optB88-vdW": [4.3, 4.3, 4.2], "spread": [0.0, 0.0, 0.0]}, "notes_on_the_results": {"doubts": ["The search for poses also met a reacted state (RuO₄ → RuO₂* + O* + O*) at about -6.7 eV in r²SCAN+rVV10, below the bound molecule and every product on the surface that is given. No path to it is given, so the molecule may be held more firmly than these values and rates suggest.", "One of its paths starts from a minimum at about -5.3 eV in r²SCAN+rVV10, which lies below the bound molecule but wasn't counted as whole. A molecule that settles there is held more firmly, and may face higher barriers, than is given."]}}, "SiO₂": {"cell": "1.45 nm², 101 atoms before the gas, 1×1 k-points and 540 eV", "whole_molecule": {"held_by": "no bond or hydrogen bond, going by distances", "shortest_distances_Å": {"its Ru to the face's O": 3.24}, "bader_charge_of_the_bound_molecule_e": -0.02, "binding_energy_eV": {"r²SCAN+rVV10": -0.64, "rev-vdW-DF2": -0.49, "optB88-vdW": -0.7, "HSE06-D3(BJ)": -0.7, "ωB97M-V": -0.62, "spread": "0.21 eV (33%)"}, "vibrations": "calculated", "desorption": {"log10_prefactor_per_second_at_250_C": 15.2, "log10_rate_constant_per_second": {"r²SCAN+rVV10": [8.9, 10.1, 10.9], "rev-vdW-DF2": [10.6, 11.5, 12.1], "optB88-vdW": [8.2, 9.5, 10.4], "HSE06-D3(BJ)": [8.2, 9.6, 10.5], "ωB97M-V": [9.1, 10.3, 11.1], "spread": [2.4, 2.0, 1.7]}}}, "fastest_reaction_by_r²SCAN+rVV10_at_250_C": {"equation": "O–H* + RuO₄ → O–RuO₃(OH)*", "doubts": ["Some of these results are doubtful; see the notes after them."], "sort": "addition of the face's O–H to its oxo ligand", "lengths_at_its_top_Å": {"O–H, parting": 1.39, "H–O, forming": 1.07, "Ru–O, forming": 2.22}, "bader_charge_of_the_gas's_atoms_at_its_end_e": -0.1, "barrier_eV": {"r²SCAN+rVV10": 1.28, "rev-vdW-DF2": 1.2, "optB88-vdW": 1.24, "HSE06-D3(BJ)": 1.5, "ωB97M-V": 1.59, "spread": "0.39 eV (30%)"}, "top_eV": {"r²SCAN+rVV10": 0.64, "rev-vdW-DF2": 0.71, "optB88-vdW": 0.53, "HSE06-D3(BJ)": 0.81, "ωB97M-V": 0.97, "spread": "0.44 eV (69%)"}, "reaction_energy_eV": {"r²SCAN+rVV10": 0.51, "rev-vdW-DF2": 0.62, "optB88-vdW": 0.41, "HSE06-D3(BJ)": 0.64, "ωB97M-V": 0.67, "spread": "0.26 eV (51%)"}, "vibrations": "calculated", "log10_prefactor_per_second_at_250_C": 11.0, "notes_on_the_results": {"doubts": ["By r²SCAN+rVV10 at 250 °C its product mostly falls back, so its rate rests on the assumed further step, and would be higher if that is quicker."]}}, "log10_rate_of_the_fastest_reaction_per_site_per_second": {"r²SCAN+rVV10": [-19.1, -17.8, -16.9], "rev-vdW-DF2": [-20.4, -18.8, -17.7], "optB88-vdW": [-17.9, -16.8, -16.0], "HSE06-D3(BJ)": [-20.7, -19.1, -17.9], "ωB97M-V": [-21.1, -19.4, -18.2], "spread": [3.2, 2.6, 2.2]}}}, "inhibitor_on_the_clean_surfaces": {"Ru(0001)": {"cell": "1.01 nm², 64 atoms before the gas, 3×3 k-points and 510 eV", "whole_molecule": {"held_by": "3 bonds between its C and the face's Ru", "shortest_distances_Å": {"its C to the face's Ru": 2.14}, "its_most_stretched_bond": "C–C, by 4%", "bader_charge_of_the_bound_molecule_e": -0.39, "binding_energy_eV": {"r²SCAN+rVV10": -2.77, "rev-vdW-DF2": -2.39, "optB88-vdW": -2.13, "spread": "0.64 eV (23%)"}, "vibrations": "calculated", "desorption": {"log10_prefactor_per_second_at_250_C": 16.9, "log10_rate_constant_per_second": {"r²SCAN+rVV10": [-16.2, -9.8, -5.6], "rev-vdW-DF2": [-11.6, -6.1, -2.5], "optB88-vdW": [-8.5, -3.6, -0.4], "spread": [7.7, 6.2, 5.2]}}}, "fastest_reaction_by_r²SCAN+rVV10_at_250_C": {"equation": "C₆H₆ → C₆H₅* + H*, by C–H scission", "doubts": ["Some of these results are doubtful; see the notes after them."], "sort": "scission of one of its C–H bonds", "lengths_at_its_top_Å": {"C–H, parting": 1.64}, "bader_charge_of_the_gas's_atoms_at_its_end_e": -0.83, "barrier_eV": {"r²SCAN+rVV10": 0.87, "rev-vdW-DF2": 0.85, "optB88-vdW": 0.91, "spread": "0.06 eV (7%)"}, "top_eV": {"r²SCAN+rVV10": -1.9, "rev-vdW-DF2": -1.54, "optB88-vdW": -1.22, "spread": "0.68 eV (36%)"}, "reaction_energy_eV": {"r²SCAN+rVV10": -2.45, "rev-vdW-DF2": -2.05, "optB88-vdW": -1.72, "spread": "0.73 eV (30%)"}, "vibrations": "calculated", "log10_prefactor_per_second_at_250_C": 13.0, "notes_on_the_results": {"doubts": ["By r²SCAN+rVV10 at 250 °C its H could return within a second, so its rate holds only if that H is carried off."]}}, "log10_rate_of_the_fastest_reaction_per_site_per_second": {"r²SCAN+rVV10": [4.0, 5.3, 5.4], "rev-vdW-DF2": [4.3, 5.3, 5.4], "optB88-vdW": [3.6, 5.1, 5.4], "spread": [0.7, 0.2, 0.0]}}, "SiO₂": {"cell": "1.45 nm², 101 atoms before the gas, 1×1 k-points and 540 eV", "whole_molecule": {"held_by": "no bond or hydrogen bond, going by distances", "shortest_distances_Å": {"its C to the face's H": 2.33}, "bader_charge_of_the_bound_molecule_e": 0.04, "binding_energy_eV": {"r²SCAN+rVV10": -0.66, "rev-vdW-DF2": -0.61, "optB88-vdW": -0.84, "HSE06-D3(BJ)": -0.78, "ωB97M-V": -0.7, "spread": "0.23 eV (35%)"}, "vibrations": "calculated", "desorption": {"log10_prefactor_per_second_at_250_C": 15.1, "log10_rate_constant_per_second": {"r²SCAN+rVV10": [8.5, 9.8, 10.6], "rev-vdW-DF2": [9.0, 10.2, 11.0], "optB88-vdW": [6.3, 8.0, 9.1], "HSE06-D3(BJ)": [7.1, 8.6, 9.7], "ωB97M-V": [8.0, 9.4, 10.3], "spread": [2.7, 2.2, 1.9]}}}, "reactions": "None was found, of the sorts that are searched."}}, "inhibitor_layers": {"Ru(0001)": {"form": "a layer of whole C₆H₆ molecules (C₆H₆ → C₆H₆*)", "molecules_in_the_cell": 4, "molecules_per_nm2": 2.5, "height_Å": 2.7, "bonds_to_the_face": {"C–Ru": {"for_each_molecule": 6.0, "mean_Å": 2.24}}, "share_of_the_face_hidden_from_above": 0.86, "widest_opening_from_above_Å": 1.4, "widest_opening_with_one_missing_Å": 4.4, "energy_of_adding_the_first_eV": {"r²SCAN+rVV10": -2.83, "rev-vdW-DF2": -2.46, "optB88-vdW": -2.21, "spread": "0.62 eV (22%)"}}, "SiO₂": {"no_layer": "No layer was built, since by r²SCAN+rVV10 the whole molecule leaves within a second even at 100 °C, and no reaction that was found would leave a lasting product within an hour at 1 kPa and up to 400 °C."}}, "precursor_on_a_full_layer": {"Ru(0001)": {"note": "These take the layer as given, though r²SCAN+rVV10 doesn't show it to stay at 350 °C.", "cell": "1.57 nm², with 148 atoms in the slab and its layer, 2×2 k-points and a cutoff of 540 eV", "not_searched": ["No further reaction was searched, since in the learned potential the precursor reacts freely with the face itself."], "whole_molecule": {"held_by": "bonding of its O to the face's Ru", "shortest_distances_Å": {"its O to the face's Ru": 2.19}, "height_of_its_Ru_above_the_undisturbed_layer's_highest_heavy_atom_Å": 1.4, "bader_charge_of_the_bound_molecule_e": -1.34, "binding_energy_eV": {"r²SCAN+rVV10": -2.21, "rev-vdW-DF2": -1.54, "optB88-vdW": -1.71, "spread": "0.67 eV (30%)"}, "vibrations": "estimated", "desorption": {"log10_prefactor_per_second_at_250_C": 17.2, "log10_rate_constant_per_second": {"r²SCAN+rVV10": [-8.6, -3.6, -0.3], "rev-vdW-DF2": [-0.6, 2.9, 5.1], "optB88-vdW": [-2.6, 1.2, 3.8], "spread": [8.0, 6.5, 5.4]}}}, "fastest_reaction_by_r²SCAN+rVV10_at_250_C": {"equation": "RuO₄ → RuO₃* + O*", "doubts": ["Some of these results are doubtful; see the notes after them."], "sort": "scission of its Ru–O bond", "reaction_energy_eV": {"r²SCAN+rVV10": -4.75, "rev-vdW-DF2": -4.11, "optB88-vdW": -4.46, "spread": "0.64 eV (13%)"}, "vibrations": "from the clean face and estimated", "notes_on_the_results": {"doubts": ["No barrier was found on the path to its product, so its rate is an upper limit.", "That nothing hinders its way from the gas is the learned potential's finding alone.", "The search moved inhibitors by up to 4.9 Å across the face, and the energies include that. No barrier to those moves was calculated, so the layer may block more than this shows.", "Other bonds changed too, or an inhibitor was pushed up, and the energies include that."]}}, "log10_rate_of_the_fastest_reaction_per_site_per_second": {"r²SCAN+rVV10": [4.3, 4.3, 4.2], "rev-vdW-DF2": [4.3, 4.3, 4.2], "optB88-vdW": [4.3, 4.3, 4.2], "spread": [0.0, 0.0, 0.0]}}}, "precursor_on_a_layer_with_one_molecule_missing": {"Ru(0001)": {"note": "These take the layer as given, though r²SCAN+rVV10 doesn't show it to stay at 350 °C.", "cell": "1.57 nm², with 136 atoms in the slab and its layer, 2×2 k-points and a cutoff of 540 eV", "not_searched": ["No further reaction was searched, since in the learned potential the precursor reacts freely with the face itself.", "The products of scission of its Ru–O bond didn't keep their bonds as DFT relaxed them."], "whole_molecule": {"held_by": "bonding of its O to the face's Ru", "shortest_distances_Å": {"its O to the face's Ru": 1.96}, "height_of_its_Ru_above_the_undisturbed_layer's_highest_heavy_atom_Å": 0.6, "bader_charge_of_the_bound_molecule_e": -1.57, "binding_energy_eV": {"r²SCAN+rVV10": -4.82, "rev-vdW-DF2": -4.22, "optB88-vdW": -4.37, "spread": "0.60 eV (12%)"}, "vibrations": "estimated", "desorption": {"log10_prefactor_per_second_at_250_C": 17.7, "log10_rate_constant_per_second": {"r²SCAN+rVV10": [-39.5, -28.6, -21.1], "rev-vdW-DF2": [-32.3, -22.7, -16.3], "optB88-vdW": [-34.1, -24.2, -17.5], "spread": [7.2, 5.9, 4.8]}}}, "fastest_reaction_by_r²SCAN+rVV10_at_250_C": {"equation": "RuO₄ → its products* (Ru–O parted)", "doubts": ["Some of these results are doubtful; see the notes after them."], "sort": "the reaction of a pose as DFT relaxed it", "reaction_energy_eV": {"r²SCAN+rVV10": -6.02, "rev-vdW-DF2": -5.32, "optB88-vdW": -5.4, "spread": "0.70 eV (12%)"}, "vibrations": "estimated", "notes_on_the_results": {"doubts": ["No barrier was found on the path to its product, so its rate is an upper limit.", "That nothing hinders its way from the gas is the learned potential's finding alone."]}}, "log10_rate_of_the_fastest_reaction_per_site_per_second": {"r²SCAN+rVV10": [4.3, 4.3, 4.2], "rev-vdW-DF2": [4.3, 4.3, 4.2], "optB88-vdW": [4.3, 4.3, 4.2], "spread": [0.0, 0.0, 0.0]}}}, "comparison": {"about": "These are calculated steps on ideal slabs, and no forecast of whether or where a film grows, even where the methods agree. A rule that we built on such steps called 22 of 50 published cases of selective deposition rightly (44%), where always saying “no selectivity” gets 25. What follows comes from the same states as the rates above. The precursor's uptake is how often an empty site gains it for at least a second. Where the bound molecule stays that long, every collision is assumed to count, less any that a calculated saddle before that state turns back. Otherwise it's the collisions times the chance of its likeliest reaction that leaves its central atom there. It has a range where a product can fall back or carry that atom off, or where the whole molecule, if it ignored its neighbours, would fill most sites but leaves within a second, as the further step that uses that state up takes a second or no time. Where r²SCAN+rVV10 has a by-product leave within that second, its calculated exit is the further step, and gives no range. By our own criterion the inhibitor stays where a lone molecule takes the layer's form within 100 s at 100 Pa, and then can't return to the gas within a second. A form that loses an H to a metal, or an acidic one to a bare metallic nitride's N or a metal's adsorbed O (whose hop to the metal is assumed), stays instead unless it's over 0.2 eV uphill in free energy, with that H adsorbed or gone as H₂ at 0.1 Pa, and always where we lack the H's energy. The layer is then taken to be complete, unless heat removes one of its molecules, or takes one over the top of a scission on a metal (other than a β hydrogen's), within a second, which may only thin it, and the precursor then has no rate. Nor has it where a form that wouldn't last crosses such a top, or loses one of two fragments other than H, sooner than it returns to the gas. Otherwise, where no form stays the surface is taken to be clean, though a few molecules may still break there, and where only another form does, whose layer wasn't calculated, the precursor has no rate. A layer is full by our own cut-off on what a further molecule gains, and a missing molecule's site is as it was before the inhibitor came. Further bonds, cross-links and reactions of a molecule's leftover ligands are left out, and only a few sorts of loss were searched. A form that has given off a by-product is assumed not to return, though on a hydroxylated oxide it might, by taking a neighbouring OH's proton.", "the_inhibitor's_fate": {"Ru(0001)": {"r²SCAN+rVV10": ["stays", "stays", "is thinned by heat"], "rev-vdW-DF2": ["stays", "is thinned by heat", "is thinned by heat"], "optB88-vdW": ["stays", "is thinned by heat", "is thinned by heat"]}, "SiO₂": {"r²SCAN+rVV10": ["doesn't stay", "doesn't stay", "doesn't stay"], "rev-vdW-DF2": ["doesn't stay", "doesn't stay", "doesn't stay"], "optB88-vdW": ["doesn't stay", "doesn't stay", "doesn't stay"], "HSE06-D3(BJ)": ["doesn't stay", "doesn't stay", "doesn't stay"], "ωB97M-V": ["doesn't stay", "doesn't stay", "doesn't stay"]}}, "log10_of_the_precursor's_uptake_on_Ru(0001)_over_that_on_SiO₂": {"without the inhibitor": {"r²SCAN+rVV10": ["11.3 to 23.4", "10.0 to 22.0", "9.1 to 21.1"], "rev-vdW-DF2": ["12.2 to 24.7", "10.7 to 23.1", "9.6 to 21.9"], "optB88-vdW": ["10.1 to 22.2", "9.0 to 21.1", "8.2 to 20.3"], "spread": [2.5, 2.0, 1.6]}}, "at_250_C": {"the inhibitor": "By r²SCAN+rVV10, on Ru(0001) the inhibitor stays, and on SiO₂ it doesn't stay. On Ru(0001) the full layer's last molecule desorbs in about 10^0 s. On Ru(0001) no rate is given for the layer's loss by H₂. By rev-vdW-DF2 and optB88-vdW, on Ru(0001) it is thinned by heat. The film's own surface is like Ru(0001), so in this model further doses of the inhibitor would fare on the film as they do there.", "without the inhibitor": "By r²SCAN+rVV10, on Ru(0001) the precursor binds by 4.8 eV and stays, and is assumed to be taken up at every collision, which is an upper limit, as any barrier on its way in is left out. On SiO₂ the precursor is taken up by reacting (O–H* + RuO₄ → O–RuO₃(OH)*), at under 10^-10 s⁻¹, or at about 10^-6 s⁻¹ if that product, which can fall back, is used up at once. Its calculated uptake is at least tenfold faster on Ru(0001) by all 3 methods."}}, "run_times": {"about": "Measured hours of all the calculations that this pair draws on, most of which other records share. A card is a GPU.", "programs": ["dft", "dft", "PET-MAD-S 1.6.0", "simple-dftd3 1.7"], "r²SCAN+rVV10": {"core_hours": 448.56}, "rev-vdW-DF2": {"core_hours": 62.88}, "optB88-vdW": {"core_hours": 88.51}, "HSE06-D3(BJ)": {"core_hours": 0.09, "card_hours": 0.04}, "ωB97M-V": {"core_hours": 0.2, "card_hours": 0.07}, "searches, and other runs": {"core_hours": 128.85, "card_hours": 0.07}}}